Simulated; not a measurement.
{"material": "β-AlIn₀.₂₅Ga₀.₇₅O₃/β-AlGaO₃ on β-AlIn₀.₂₅Ga₀.₇₅O₃(001)", "family": "junctions of β-Ga₂O₃'s alloys", "design": {"substrate": "beta-AlIn0.25Ga0.75O3", "face": "001", "first": "beta-AlIn0.25Ga0.75O3", "second": "beta-AlGaO3"}, "junction": "β-AlIn₀.₂₅Ga₀.₇₅O₃/β-AlGaO₃ on β-AlIn₀.₂₅Ga₀.₇₅O₃(001)", "structure": "β-gallia", "substrate": "β-AlIn₀.₂₅Ga₀.₇₅O₃", "face": "(001)", "method": {"program": "dft", "version": "0.2.0 for most permittivities and relaxations of superlattices", "settings": "PAW at 520 eV. Each layer is relaxed in r²SCAN as a strained bulk crystal. Its band edges are those of a dielectric-dependent hybrid, which is PBE0 with its share of exact exchange set once to the inverse of the layer's electronic permittivity in r²SCAN. r²SCAN adds the shifts from a finer k-mesh and from spin–orbit coupling. The potentials at the atoms of an r²SCAN superlattice line up the two layers, whose middles are held while the interfaces relax, and the barriers are the mean of its two interfaces'."}, "check_against_measurements": {"summary": "The barrier for electrons was compared with 10 measured junctions of β-(Al,Ga)₂O₃ on β-Ga₂O₃ (Bhuiyan et al., 2020, 2021 and 2023; Wakabayashi et al., 2018), each a valence offset from photoemission plus measured gaps, with up to 52% Al, which was rounded to eighths. Its mean error was 0.07 eV in a value and 0.12 eV in a change between two junctions, but nine of the ten come from one laboratory and are uncertain by 0.15 to 0.2 eV, and four are on (100), which isn't offered here since its calculated value depends by up to 0.2 eV on where the alloy's cell is cut. The barrier for holes, on which the type of alignment rests, failed its check, and the face's effect, alloys with In or more Al, other substrates and the gaps are unchecked.", "properties": {"barrier for electrons": {"bar": "met", "least_change_taken_as_resolved": "0.2 eV"}}, "failed": {"barrier for holes": "an error in a change of 0.133 eV, against a bar of 0.06 and 0.125 for predicting no change"}}, "warnings": "An alloy is one small ordered cell, the interfaces are undoped, and the atoms don't vibrate. Whether a layer could be grown, or would relax its strain, separate or take another structure, is untested.", "definitions": "The barrier for electrons is the second layer's conduction edge less the first's, and that for holes is the first's valence edge less the second's. Of the four methods, the last is the result, and the only one that the check against measurements speaks of. The substrate only sets the lattice in the plane. Strain is positive under tension, against a lattice that in an alloy is interpolated linearly between calculated ones.", "barriers_from_the_first_layer_into_the_second_eV": {"r²SCAN": {"electrons": 0.358, "holes": -0.054}, "HSE06": {"electrons": 0.379, "holes": -0.057}, "dielectric-dependent hybrid": {"electrons": 0.4, "holes": -0.041}, "that hybrid with spin–orbit coupling": {"electrons": 0.399, "holes": -0.041}}, "calculated_alignment": "between straddling and staggered, as one barrier is under 0.1 eV", "layers": [{"material": "β-AlIn₀.₂₅Ga₀.₇₅O₃", "is_an_ordered_model_of_an_alloy": true, "strains_along_the_cell_vectors_in_the_plane_percent": [0.0, 0.0], "principal_strains_in_the_plane_percent": [0.0, 0.0], "strain_along_the_growth_percent": 0.26, "mean_bonds_A": {"In–O": 2.13, "Al–O": 1.952, "Ga–O in tetrahedra": 1.84, "Al–O in tetrahedra": 1.796}, "electronic_permittivity_r2scan": 3.4, "share_of_exact_exchange": 0.294, "orbitals_of_the_edges_r2scan": {"valence": {"O 2p": 0.98, "Al 3p": 0.007}, "conduction": {"O 2s": 0.286, "O 2p": 0.091, "In 5s": 0.165, "Al 3s": 0.138, "Al 3p": 0.008, "Ga 4s": 0.297, "Ga 4p": 0.012}}, "gap_eV": {"r²SCAN": 3.461, "HSE06": 4.567, "dielectric-dependent hybrid": 5.752, "that hybrid with spin–orbit coupling": 5.753}, "structure_before_relaxing_A": {"symbols": ["O", "O", "O", "O", "O", "O", "O", "O", "O", "O", "O", "O", "In", "Al", "Al", "Al", "Ga", "Ga", "Al", "Ga"], "cell": [[12.213, 0.0, 0.0], [0.0, 3.021, 0.0], [-1.3407, 0.0, 5.608994]], "positions": [[1.867668, 0.0, 0.616989], [7.974168, 1.5105, 0.616989], [5.713088, 0.0, 1.441511], [11.819588, 1.5105, 1.441511], [9.514265, 0.0, 2.45113], [3.407765, 1.5105, 2.45113], [1.358035, 0.0, 3.157864], [7.464535, 1.5105, 3.157864], [5.159212, 0.0, 4.167482], [-0.947288, 1.5105, 4.167482], [9.004632, 0.0, 4.992005], [2.898132, 1.5105, 4.992005], [7.6396, 0.0, 1.761224], [1.5331, 1.5105, 1.761224], [3.2327, 0.0, 3.84777], [9.3392, 1.5105, 3.84777], [10.838986, 0.0, 1.149844], [4.732486, 1.5105, 1.149844], [0.033313, 0.0, 4.45915], [6.139813, 1.5105, 4.45915]]}, "structure_after_relaxing_A": {"symbols": ["O", "O", "O", "O", "O", "O", "O", "O", "O", "O", "O", "O", "In", "Al", "Al", "Al", "Ga", "Ga", "Al", "Ga"], "cell": [[12.213, 0.0, 0.0], [0.0, 3.021, 0.0], [-1.361037, 0.0, 5.623855]], "positions": [[1.814339, 0.0, 0.631163], [8.049692, 1.5105, 0.45228], [5.5299, 0.0, 1.360601], [11.905723, 1.5105, 1.499778], [9.663769, 0.0, 2.595006], [3.273381, 1.5105, 2.434654], [1.315947, 0.0, 3.191006], [7.547454, 1.5105, 3.334415], [5.007319, 0.0, 4.082457], [-0.859275, 1.5105, 4.254388], [9.188785, 0.0, 5.036431], [2.840918, 1.5105, 4.886369], [7.609742, 0.0, 1.796691], [1.491339, 1.5105, 1.782598], [3.136424, 0.0, 3.781387], [9.48557, 1.5105, 3.948454], [10.915428, 0.0, 1.206743], [4.534145, 1.5105, 1.057002], [0.049963, 0.0, 4.508423], [6.019066, 1.5105, 4.398702]]}}, {"material": "β-AlGaO₃", "is_an_ordered_model_of_an_alloy": true, "strains_along_the_cell_vectors_in_the_plane_percent": [1.51, 1.58], "principal_strains_in_the_plane_percent": [1.51, 1.58], "strain_along_the_growth_percent": -1.0, "mean_bonds_A": {"Al–O": 1.947, "Ga–O in tetrahedra": 1.851}, "electronic_permittivity_r2scan": 3.36, "share_of_exact_exchange": 0.297, "orbitals_of_the_edges_r2scan": {"valence": {"O 2p": 0.981, "Ga 4p": 0.009}, "conduction": {"O 2s": 0.307, "O 2p": 0.056, "Al 3s": 0.205, "Ga 4s": 0.427}}, "gap_eV": {"r²SCAN": 3.765, "HSE06": 4.89, "dielectric-dependent hybrid": 6.111, "that hybrid with spin–orbit coupling": 6.111}, "structure_before_relaxing_A": {"symbols": ["O", "O", "O", "O", "O", "O", "O", "O", "O", "O", "O", "O", "Al", "Al", "Al", "Al", "Ga", "Ga", "Ga", "Ga"], "cell": [[12.213, 0.0, 0.0], [0.0, 3.021, 0.0], [-1.362863, 0.0, 5.495144]], "positions": [[1.86523, 0.0, 0.604466], [7.97173, 1.5105, 0.604466], [5.707392, 0.0, 1.412252], [11.813892, 1.5105, 1.412252], [9.50458, 0.0, 2.401378], [3.39808, 1.5105, 2.401378], [1.345557, 0.0, 3.093766], [7.452057, 1.5105, 3.093766], [5.142745, 0.0, 4.082892], [-0.963755, 1.5105, 4.082892], [8.984907, 0.0, 4.890678], [2.878407, 1.5105, 4.890678], [7.632641, 0.0, 1.725475], [1.526141, 1.5105, 1.725475], [3.217496, 0.0, 3.769669], [9.323996, 1.5105, 3.769669], [10.834443, 0.0, 1.126504], [4.727943, 1.5105, 1.126504], [0.015694, 0.0, 4.368639], [6.122194, 1.5105, 4.368639]]}, "structure_after_relaxing_A": {"symbols": ["O", "O", "O", "O", "O", "O", "O", "O", "O", "O", "O", "O", "Al", "Al", "Al", "Al", "Ga", "Ga", "Ga", "Ga"], "cell": [[12.213, 0.0, 0.0], [0.0, 3.021, 0.0], [-1.432068, 0.0, 5.490536]], "positions": [[1.801401, -0.0, 0.635042], [7.907901, 1.5105, 0.635042], [5.757293, 0.0, 1.439683], [11.863793, 1.5105, 1.439683], [9.43481, 0.0, 2.390672], [3.32831, 1.5105, 2.390672], [1.346121, -0.0, 3.099864], [7.452621, 1.5105, 3.099864], [5.023639, -0.0, 4.050853], [-1.082861, 1.5105, 4.050853], [8.979531, 0.0, 4.855494], [2.873031, 1.5105, 4.855494], [7.609561, -0.0, 1.73652], [1.503061, 1.5105, 1.73652], [3.171371, 0.0, 3.754016], [9.277871, 1.5105, 3.754016], [10.842548, 0.0, 1.144631], [4.736048, 1.5105, 1.144631], [-0.061617, -0.0, 4.345906], [6.044883, 1.5105, 4.345906]]}}], "superlattice": {"thicknesses_A": {"β-AlGaO₃": 13.7, "β-AlIn₀.₂₅Ga₀.₇₅O₃": 14.1}, "atoms_held": [1, 4, 7, 10, 13, 16, 19, 21, 23, 25, 26, 28, 31, 34, 37, 39, 41, 44, 46, 48, 51, 53, 54, 56, 58, 60, 63, 66, 69, 72, 75, 78, 80, 82, 85, 88, 91, 93, 95, 98], "structure_before_relaxing_A": {"symbols": ["O", "O", "O", "O", "O", "O", "O", "O", "O", "O", "O", "O", "O", "O", "O", "O", "O", "O", "O", "O", "O", "O", "O", "O", "O", "O", "O", "O", "O", "O", "Al", "Al", "Al", "Al", "Al", "Al", "Al", "Al", "Al", "Al", "Ga", "Ga", "Ga", "Ga", "Ga", "Ga", "Ga", "Ga", "Ga", "Ga", "O", "O", "O", "O", "O", "O", "O", "O", "O", "O", "O", "O", "O", "O", "O", "O", "O", "O", "O", "O", "O", "O", "O", "O", "O", "O", "O", "O", "O", "O", "In", "In", "Al", "Al", "Al", "Al", "Al", "Al", "Al", "Al", "Ga", "Ga", "Ga", "Ga", "Al", "Al", "Al", "Ga", "Ga", "Ga"], "cell": [[12.213, 0.0, 0.0], [0.0, 3.021, 0.0], [5.230237, 0.0, 27.785977]], "positions": [[1.801401, 0.0, 0.635042], [12.582333, 0.0, 6.125578], [11.150265, 0.0, 11.616114], [7.907901, 1.5105, 0.635042], [6.475833, 1.5105, 6.125578], [5.043765, 1.5105, 11.616114], [5.757293, 0.0, 1.439683], [4.325225, 0.0, 6.930219], [2.893157, 0.0, 12.420755], [11.863793, 1.5105, 1.439683], [10.431725, 1.5105, 6.930219], [8.999657, 1.5105, 12.420755], [9.43481, 0.0, 2.390672], [8.002742, 0.0, 7.881208], [6.570674, 0.0, 13.371744], [3.32831, 1.5105, 2.390672], [1.896242, 1.5105, 7.881208], [12.677174, 1.5105, 13.371744], [1.346121, 0.0, 3.099864], [12.127053, 0.0, 8.5904], [7.452621, 1.5105, 3.099864], [6.020553, 1.5105, 8.5904], [5.023639, 0.0, 4.050853], [3.591571, 0.0, 9.541389], [11.130139, 1.5105, 4.050853], [9.698071, 1.5105, 9.541389], [8.979531, 0.0, 4.855494], [7.547463, 0.0, 10.34603], [2.873031, 1.5105, 4.855494], [13.653963, 1.5105, 10.34603], [7.609561, 0.0, 1.73652], [6.177493, 0.0, 7.227056], [4.745425, 0.0, 12.717592], [1.503061, 1.5105, 1.73652], [12.283993, 1.5105, 7.227056], [10.851925, 1.5105, 12.717592], [3.171371, 0.0, 3.754016], [13.952303, 0.0, 9.244552], [9.277871, 1.5105, 3.754016], [7.845803, 1.5105, 9.244552], [10.842548, 0.0, 1.144631], [9.41048, 0.0, 6.635167], [7.978412, 0.0, 12.125703], [4.736048, 1.5105, 1.144631], [3.30398, 1.5105, 6.635167], [14.084912, 1.5105, 12.125703], [12.151383, 0.0, 4.345906], [10.719315, 0.0, 9.836442], [6.044883, 1.5105, 4.345906], [4.612815, 1.5105, 9.836442], [9.766651, 0.0, 17.169431], [8.405614, 0.0, 22.793286], [3.789004, 1.5105, 16.990548], [14.640967, 1.5105, 22.614403], [13.482212, 0.0, 17.898869], [12.121175, 0.0, 23.522724], [7.645035, 1.5105, 18.038046], [6.283998, 1.5105, 23.661901], [5.403081, 0.0, 19.133274], [16.255044, 0.0, 24.757129], [11.225693, 1.5105, 18.972922], [9.864656, 1.5105, 24.596777], [10.629296, 0.0, 14.105419], [9.268259, 0.0, 19.729274], [7.907222, 0.0, 25.353129], [4.647803, 1.5105, 14.248828], [15.499766, 1.5105, 19.872683], [14.138729, 1.5105, 25.496538], [14.320668, 0.0, 14.99687], [12.959631, 0.0, 20.620725], [11.598594, 0.0, 26.24458], [8.454074, 1.5105, 15.168801], [7.093037, 1.5105, 20.792656], [5.732, 1.5105, 26.416511], [6.289134, 0.0, 15.950844], [4.928097, 0.0, 21.574699], [15.78006, 0.0, 27.198554], [12.154267, 1.5105, 15.800782], [10.79323, 1.5105, 21.424637], [9.432193, 1.5105, 27.048492], [15.562054, 0.0, 18.334959], [14.201017, 0.0, 23.958814], [9.443651, 1.5105, 18.320866], [8.082614, 1.5105, 23.944721], [12.449773, 0.0, 14.6958], [11.088736, 0.0, 20.319655], [9.727699, 0.0, 25.94351], [6.585919, 1.5105, 14.862867], [5.224882, 1.5105, 20.486722], [16.076845, 1.5105, 26.110577], [6.65474, 0.0, 17.745011], [5.293703, 0.0, 23.368866], [12.486457, 1.5105, 17.59527], [11.12542, 1.5105, 23.219125], [9.363312, 0.0, 15.422836], [8.002275, 0.0, 21.046691], [6.641238, 0.0, 26.670546], [3.119415, 1.5105, 15.313115], [13.971378, 1.5105, 20.93697], [12.610341, 1.5105, 26.560825]]}, "structure_after_relaxing_A": {"symbols": ["O", "O", "O", "O", "O", "O", "O", "O", "O", "O", "O", "O", "O", "O", "O", "O", "O", "O", "O", "O", "O", "O", "O", "O", "O", "O", "O", "O", "O", "O", "Al", "Al", "Al", "Al", "Al", "Al", "Al", "Al", "Al", "Al", "Ga", "Ga", "Ga", "Ga", "Ga", "Ga", "Ga", "Ga", "Ga", "Ga", "O", "O", "O", "O", "O", "O", "O", "O", "O", "O", "O", "O", "O", "O", "O", "O", "O", "O", "O", "O", "O", "O", "O", "O", "O", "O", "O", "O", "O", "O", "In", "In", "Al", "Al", "Al", "Al", "Al", "Al", "Al", "Al", "Ga", "Ga", "Ga", "Ga", "Al", "Al", "Al", "Ga", "Ga", "Ga"], "cell": [[12.213, 0.0, 0.0], [0.0, 3.021, 0.0], [5.230237, 0.0, 27.785977]], "positions": [[1.789545, 0.0, 0.572649], [12.582333, 0.0, 6.125578], [11.125039, 0.0, 11.642758], [7.875774, 1.5105, 0.633811], [6.475833, 1.5105, 6.125578], [5.073356, 1.5105, 11.63329], [5.741469, 0.0, 1.404619], [4.325225, 0.0, 6.930219], [2.911003, 0.0, 12.447994], [11.87412, 1.5105, 1.470807], [10.431725, 1.5105, 6.930219], [8.986161, 1.5105, 12.432099], [9.427211, 0.0, 2.386624], [8.002742, 0.0, 7.881208], [6.622942, 0.0, 13.432553], [3.324808, 1.5105, 2.366568], [1.896242, 1.5105, 7.881208], [12.665157, 1.5105, 13.375729], [1.349547, 0.0, 3.090275], [12.127053, 0.0, 8.5904], [7.446592, 1.5105, 3.096463], [6.020553, 1.5105, 8.5904], [5.023707, 0.0, 4.039523], [3.591571, 0.0, 9.541389], [11.125015, 1.5105, 4.057714], [9.698071, 1.5105, 9.541389], [8.979531, 0.0, 4.855494], [7.546527, 0.0, 10.350229], [2.873031, 1.5105, 4.855494], [13.659654, 1.5105, 10.355809], [7.594166, 0.0, 1.738376], [6.177493, 0.0, 7.227056], [4.787927, 0.0, 12.755181], [1.512696, 1.5105, 1.697523], [12.283993, 1.5105, 7.227056], [10.821542, 1.5105, 12.753038], [3.163721, 0.0, 3.745351], [13.952303, 0.0, 9.244552], [9.276015, 1.5105, 3.754795], [7.845803, 1.5105, 9.244552], [10.863149, 0.0, 1.172906], [9.41048, 0.0, 6.635167], [7.980627, 0.0, 12.131098], [4.717332, 1.5105, 1.104365], [3.30398, 1.5105, 6.635167], [14.091629, 1.5105, 12.137125], [12.151383, 0.0, 4.345906], [10.71982, 0.0, 9.852602], [6.044883, 1.5105, 4.345906], [4.618321, 1.5105, 9.851098], [9.746677, 0.0, 17.157829], [8.405614, 0.0, 22.793286], [3.821441, 1.5105, 16.981428], [14.640967, 1.5105, 22.614403], [13.482212, 0.0, 17.898869], [12.118063, 0.0, 23.512664], [7.645035, 1.5105, 18.038046], [6.291471, 1.5105, 23.669547], [5.403081, 0.0, 19.133274], [16.239009, 0.0, 24.738745], [11.225693, 1.5105, 18.972922], [9.878509, 1.5105, 24.613814], [10.648512, 0.0, 14.135331], [9.268259, 0.0, 19.729274], [7.931791, 0.0, 25.37137], [4.642168, 1.5105, 14.101764], [15.499766, 1.5105, 19.872683], [14.130154, 1.5105, 25.527457], [14.352473, 0.0, 15.047367], [12.959631, 0.0, 20.620725], [11.647974, 0.0, 26.261298], [8.411206, 1.5105, 15.126901], [7.093037, 1.5105, 20.792656], [5.707256, 1.5105, 26.380918], [6.25505, 0.0, 15.919965], [4.928097, 0.0, 21.574699], [15.743608, 0.0, 27.169463], [12.164165, 1.5105, 15.81448], [10.79323, 1.5105, 21.424637], [9.521323, 1.5105, 27.101757], [15.562054, 0.0, 18.334959], [14.18032, 0.0, 23.968405], [9.443651, 1.5105, 18.320866], [8.098281, 1.5105, 23.952153], [12.492003, 0.0, 14.729605], [11.088736, 0.0, 20.319655], [9.768526, 0.0, 25.978199], [6.514609, 1.5105, 14.812169], [5.224882, 1.5105, 20.486722], [16.055496, 1.5105, 26.085083], [6.64559, 0.0, 17.72561], [5.293703, 0.0, 23.368866], [12.493912, 1.5105, 17.603047], [11.12542, 1.5105, 23.219125], [9.332611, 0.0, 15.415313], [8.002275, 0.0, 21.046691], [6.619696, 0.0, 26.628244], [3.18429, 1.5105, 15.279714], [13.971378, 1.5105, 20.93697], [12.63597, 1.5105, 26.65651]]}}, "run_times": ["r²SCAN relaxation of a strained layer in the DFT code, 2 runs (20 atoms): 25 to 28 s each on 16 vCPUs (AMD EPYC).", "r²SCAN bands and permittivity of a strained layer in the DFT code, 2 runs (20 atoms): 90 to 128 s each on 16 vCPUs (AMD EPYC).", "r²SCAN, HSE06, dielectric-dependent hybrid and spin–orbit levels of a strained layer in the DFT code, 2 runs (20 atoms): 78 to 93 s each on 16 vCPUs (AMD EPYC).", "r²SCAN relaxation of the superlattice (100 atoms): 67 s on 16 vCPUs (AMD EPYC)."]}